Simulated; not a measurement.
{"formula": "CaHfAsP", "space_group": "R3m", "property": "plasma frequency and Fermi velocity", "method": {"name": "r²SCAN", "program": "The DFT code and BoltzTraP2 26.3.1", "known_error": "In our tests on 28 metals, its plasma frequencies missed the measured ones by 13% in the median and were mostly too high, most of all in the magnets Fe and FeSn, at 1.7 and 2.6 times the measured."}, "notes": ["BoltzTraP2 interpolated the bands from 266 irreducible k-points. The sums over the Fermi surface are at 300 K, without spin–orbit coupling. The plasma frequency is Drude's, unscreened. All electrons are taken to have one mean free path λ, which isn't calculated. Correlations that make electrons heavier are left out."], "structure": {"cell": {"a": 3.883, "c": 20.05}, "sites": [["Ca", "3a", 0, 0, 0], ["Hf", "3a", 0, 0, 0.4953], ["As", "3a", 0, 0, 0.2395], ["P", "3a", 0, 0, 0.7576]], "relaxed_in": "r²SCAN", "starting_structure": "a calculated one from the Alexandria database"}, "values": {"plasma_frequency_eV": 2.07, "rms_fermi_velocity_1e5_m_per_s": 5.83, "resistivity_times_mean_free_path_1e-16_ohm_m2": 68.1, "lowest_plasma_frequency_eV": 1.72, "highest_plasma_frequency_eV": 2.22, "resistivity_times_mean_free_path_along_best_axis_1e-16_ohm_m2": 60.5, "resistivity_times_mean_free_path_along_worst_axis_1e-16_ohm_m2": 90.9}, "ground_state": {"method": "r²SCAN", "program": "dft", "energy_above_hull_meV_per_atom": 2, "magnetic_order": "none"}, "notes_on_the_results": {"notes": ["The plasma frequency is 2.22 eV in the ab plane and 1.72 along c, with a root mean square of 2.07. On their own k-mesh, these sums have 0.10 states per eV and atom at the Fermi level.", "The resistivity times λ is 60.5 × 10⁻¹⁶ Ω m² in the ab plane and 90.9 along c, with a harmonic mean of 68.1."]}, "run_times": {"this_property": ["r²SCAN single point with band energies, 3 runs (4 atoms, 500 k-points): from 16 s (bands at 98 k-points) to 22 s (bands at 320 k-points) on 4 vCPUs (AMD EPYC), summing to 55 s.", "BoltzTraP2, band interpolation and Boltzmann transport, 2 runs (4 atoms, 4 bands): 7 s (98 irreducible k-points) and 8 s (266 irreducible k-points) on 4 vCPUs (AMD EPYC).", "Together these used 4.7 vCPU-minutes."]}}